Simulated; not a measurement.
{"formula": "NbNiB2", "space_group": "Pnma", "property": "Seebeck coefficient against doping and temperature", "of": {"carriers": "electrons"}, "method": {"name": "Boltzmann equation at a constant relaxation time, on r²SCAN's bands with spin–orbit coupling", "program": "The DFT code and BoltzTraP2 26.3.1", "known_error": "In our tests on six undoped semimetals at 300 K, it had the wrong sign in four, and missed the measured coefficients by 9 to 177 μV/K. In later tests with the DFT code on ScAs and WSi₂, whose bands overlap by over 1 eV, it had the right signs, and missed their small coefficients by up to 7 μV/K. Our only test on a doped crystal whose bands overlap by over 0.1 eV in r²SCAN was Cu₃SbSe₄, which is really a semiconductor, and there it missed measured coefficients by up to 340 μV/K. Our checks add no k-points between the lines that a note describes, so a value can occasionally be off by several times what they show, above all where many bands cross near an edge, as in a supercell."}, "notes": ["Each mass is that of one parabolic band with as many electrons and the same conductivity or Seebeck coefficient. Those are of the electrons alone, and count the undoped crystal's own among them.", "The values without an axis are for grains of all orientations side by side.", "While one sign of carrier conducts, the coefficient depends on how the relaxation time changes with energy, and not on its length. The second set of values has scattering in proportion to the density of states, which in doped crystals missed measurements by more, nearly always falling short, and sometimes had the wrong sign. Among undoped semimetals it had the measured sign in CoSi, NbP, NbAs, TaAs and ScAs, but on r²SCAN's bands not in Fe₂VAl.", "Doping only moves the Fermi level in the static crystal's bands, which is crude at 10²¹ per cm³. Phonon drag and polarons are left out, and whether the crystal can be so doped or so heated isn't calculated."], "caution": "Some of these results are doubtful; see the notes after them.", "values": {"net_doping_per_cm3": [1e+18, 1e+19, 1e+20, 1e+21], "seebeck_coefficient_microvolt_per_K": {"300 K": [-2, -2, -2, -5], "600 K": [-3, -3, -4, -8], "900 K": [-5, -5, -6, -9]}, "seebeck_coefficient_with_scattering_by_density_of_states_microvolt_per_K": {"300 K": [-1, -1, 0, 8], "600 K": [-1, -1, 0, 8], "900 K": [-4, -3, -3, 3]}, "seebeck_coefficient_by_axis_microvolt_per_K": {"a": {"300 K": [-2, -2, -2, -3], "600 K": [-8, -8, -8, -10], "900 K": [-12, -12, -12, -13]}, "b": {"300 K": [-1, -1, -1, -5], "600 K": [1, 1, 0, -3], "900 K": [2, 2, 2, -1]}, "c": {"300 K": [-2, -2, -4, -12], "600 K": [2, 2, 1, -13], "900 K": [0, 0, -1, -13]}}, "conductivity_over_relaxation_time_1e18_per_ohm_m_s": {"300 K": [170, 170, 170, 180], "600 K": [180, 180, 180, 180], "900 K": [180, 180, 190, 190]}, "conductivity_over_relaxation_time_by_axis_1e18_per_ohm_m_s": {"a": {"300 K": [270, 270, 270, 270], "600 K": [270, 270, 270, 280], "900 K": [270, 270, 280, 280]}, "b": {"300 K": [170, 170, 170, 170], "600 K": [180, 180, 180, 180], "900 K": [180, 180, 180, 180]}, "c": {"300 K": [76, 76, 76, 80], "600 K": [85, 85, 85, 87], "900 K": [97, 97, 97, 98]}}, "undoped_seebeck_coefficient_microvolt_per_K": {"300 K": -2, "600 K": -3, "900 K": -5}, "undoped_seebeck_coefficient_with_scattering_by_density_of_states_microvolt_per_K": {"300 K": -1, "600 K": -1, "900 K": -4}, "undoped_seebeck_coefficient_by_axis_microvolt_per_K": {"a": {"300 K": -2, "600 K": -8, "900 K": -12}, "b": {"300 K": -1, "600 K": 1, "900 K": 2}, "c": {"300 K": -2, "600 K": 2, "900 K": 0}}, "undoped_conductivity_over_relaxation_time_1e18_per_ohm_m_s": {"300 K": 170, "600 K": 180, "900 K": 180}, "undoped_conductivity_over_relaxation_time_by_axis_1e18_per_ohm_m_s": {"a": {"300 K": 270, "600 K": 270, "900 K": 270}, "b": {"300 K": 170, "600 K": 180, "900 K": 180}, "c": {"300 K": 76, "600 K": 85, "900 K": 97}}, "undoped_carriers_of_each_sign_per_cm3": {"300 K": 2.6e+21, "600 K": 2.8e+21, "900 K": 3.2e+21}, "fermi_level_above_the_conduction_band_bottom_eV": {"300 K": [0.57, 0.57, 0.57, 0.61], "600 K": [0.57, 0.57, 0.57, 0.61], "900 K": [0.57, 0.57, 0.57, 0.6]}, "conductivity_mass_in_electron_masses": {"300 K": [0.85, 0.85, 0.85, 0.87], "600 K": [0.88, 0.89, 0.89, 0.92], "900 K": [0.95, 0.95, 0.96, 0.99]}, "seebeck_mass_in_electron_masses": {"300 K": [1.8, 1.8, 1.8, 1.9], "600 K": [1.8, 1.8, 1.8, 2.0], "900 K": [1.8, 1.8, 1.8, 1.9]}, "highest_power_factor_over_relaxation_time_1e10_W_per_m_K2_s": {"300 K": null, "600 K": null, "900 K": 1.5}, "doping_at_that_power_factor_per_cm3": {"300 K": null, "600 K": null, "900 K": 1e+21}, "seebeck_coefficient_at_that_power_factor_microvolt_per_K": {"300 K": null, "600 K": null, "900 K": -9}, "overlap_of_these_bands_eV": 1.03}, "structure": {"cell": {"a": 5.997, "b": 3.125, "c": 8.159}, "sites": [["Nb", "4c", 0.1321, 0.25, 0.1326], ["Ni", "4c", 0.4997, 0.25, 0.885], ["B", "4c", 0.1724, 0.25, 0.8314], ["B", "4c", 0.2391, 0.25, 0.4233]], "relaxed_in": "r²SCAN", "starting_structure": "a calculated one from the Materials Project"}, "ground_state": {"method": "r²SCAN", "program": "dft", "energy_above_hull_meV_per_atom": 0, "magnetic_order": "none"}, "notes_on_the_results": {"notes": ["The undoped crystal's own electrons and holes change the coefficient by 10 μV/K or more up to 10²¹ per cm³ at 300 K, up to 10²¹ at 600 K and up to 10²¹ at 900 K, and the second set's often at heavier doping and lower temperature too. Those values hang on the overlap, and on giving electrons and holes the same relaxation time. r²SCAN can close a real gap.", "The bands have an overlap of 1.03 eV, against an overlap of 1.04 eV without spin–orbit coupling. A narrow gap or an overlap can change much with the method, and these results with it.", "Within 0.3 eV of their bottom, the conduction bands have minima at the zone-boundary point k = (0.5, 0.5, 0) (one valley, shared by 2 bands). Here k is in the reciprocal axes of the conventional cell. Valleys with a barrier of under 15 meV between them count as one. Where two bands cross, the interpolation can make the crossing look like a valley.", "The sums count the calculated bands' states within 1.2 eV of the band edges, with BoltzTraP2's limit on the Fermi function's argument (fd._FD_XMAX) set to 60. For the second set, our script finds the mean squared velocity at each energy in bins of 0.005 meV, on up to eight randomly shifted k-meshes.", "BoltzTraP2 interpolated the bands from 2,905 k-points that symmetry leaves distinct, and misses further points in and around the overlap by about 2 meV. The crystal's lattice planes lie up to 8.2 Å apart, so each k-point near a band edge was put on a line of 12 across the zone, at right angles to those planes. As a check, the sums were repeated with lines of half as many, and with a Fourier series that is smoother from one line to the next, and on a coarser mesh of the interpolated bands, each time with other random shifts. That changes the given tables of Seebeck coefficients and conductivities by 2% or less, with a coefficient's size taken as at least 86 μV/K and at most 500. Any that it changes by over 5%, or doesn't give, is null, as is an axis's coefficient wherever its conductivity is. So is any mass or power factor that rests on one, or itself changes by over 10%, or whose best doping isn't settled.", "If the real crystal has a gap, even HSE06 may leave it too narrow or closed, since the structure was relaxed without one, which can move the bonds that set it.", "The undoped values hang on the overlap, and the coefficient above all on the assumption that electrons and holes have the same relaxation time.", "The highest power factor is sought among the dopings of 10¹⁷ to 10²¹ per cm³ that give the coefficient the carriers' own sign, and leave the Fermi level within 0.5 eV of the overlap. At 900 K it is still rising at one of those limits. At 900 K its coefficient is under 100 μV/K in size, so the carriers' own conduction of heat would leave a poor thermoelectric."]}, "run_times": {"this_property": ["r²SCAN+SOC single point with band energies, 16 runs (16 atoms, 360 k-points): from 24 s (bands at 60 k-points) to 3.9 min (bands at 232 k-points) on 16 vCPUs, summing to 25 min.", "BoltzTraP2, band interpolation and Boltzmann transport, 2 runs (16 atoms, 17 bands, 2,905 irreducible k-points): 2.9 to 4.2 min each on 16 vCPUs (AMD EPYC).", "BoltzTraP2, band interpolation and Boltzmann transport, 2 runs (16 atoms, 17 bands): 78 s (2,905 irreducible k-points) and 1.9 min (2,002 irreducible k-points) on 4 vCPUs (AMD EPYC).", "BoltzTraP2, band interpolation and search for valleys (16 atoms, 17 bands, 818 irreducible k-points): 27 s on 4 vCPUs (Intel Xeon).", "Together these used 8.7 vCPU-hours."]}}